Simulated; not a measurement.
{"property": "core-level binding energies and their shifts (XPS)", "molecule": "C2H2", "molecule_name": "acetylene", "structure_from": "One conformer of a single free molecule, which r²SCAN+rVV10 in our DFT code relaxed from the learned potential OrbMol's. Some such vapours are largely dimers, and some of these compounds may never have been made.", "series": ["Core levels of the C2 hydrocarbons, as free molecules, changing the order of the C–C bond"], "definition": "A binding energy is the energy that takes one electron out of that atom's core shell, with the other electrons relaxed and the nuclei held, as in the main line of an X-ray photoelectron spectrum (XPS). It counts from the vacuum level. A shift is this line less the other, so that a positive one is a higher binding energy. Its initial-state part is the change in the depth of the shell's Kohn–Sham level without a hole, and its final-state part is the rest, which is negative where the hole is better screened. Satellites, multiplets and vibrations are left out.", "method": "Plane-wave PAW DFT in VASP 6.6.1, in r²SCAN, HSE06, RPBE and PBEsol, all on that one structure, with a cutoff of 450 eV, real-space projectors, Gaussian smearing of 0.05 eV and a cube 14 Å wide, with the Coulomb kernel cut off. The PAW files are C and H. Each energy is the difference of two self-consistent total energies, with and without the hole (ΔSCF). The hole is spherical and has no spin, and the rest of the core is frozen. The runs have no spin. The electron leaves the molecule. With a hole the bands' fillings are held, with few or no empty bands, so VASP's warnings of too few bands and of their order are expected. The energy is minimised until a step gains under 3 meV, or for at most 40 steps (twice, if those still gain over 30), in PBEsol from the ground state's orbitals, and then in each other functional from the last one's. That aims at the state which grows out of the ground state, though where the hole pulls an empty level down, electrons can drift into it. Charges are Bader's, from critic2, and count the hole's own. They're only a rough guide to a shift, since a hole makes its atom's basin swell, and the border between two atoms of one element moves easily.", "scale": "The calculation gives only differences, so each functional is made to match one measured line of each element, which no shift depends on: C 1s at 290.84 eV in CH4 gas (as given by Wang and Chong, 2025).", "known_errors": "Our lab check was on free molecules. r²SCAN missed 90 measured shifts between two gases or two atoms of one by 0.14 eV on average, or 7% of their mean size (HSE06 by 0.16 eV, RPBE by 0.21 eV and PBEsol by 0.17 eV), and by 0.8 at most, and had the right sign in 86 of the 86 of 0.2 eV or more. That met our own marks. On the molecules by which we chose the PAW files, r²SCAN's shifts differed on average from those of all-electron PySCF, whose whole core relaxes, by 0.05 eV for C (1%; 10 molecules; 0.03 eV in the final-state part alone). A line also depends on its structure: bonds 0.02 Å shorter moved one molecule's Hf 4f by 0.22 eV.", "second_code": "PySCF repeated the shifts on the same structures, also with a spherical hole that has no spin, but always in the line's own shell, and with the whole core relaxed. Its r²SCAN has all electrons, scalar relativity (X2C), and Dyall's triple-zeta basis, with its core functions on the hole's atom. That missed 84 of our check's measured shifts by 0.14 eV on average, or 7%, where VASP's r²SCAN missed them by 0.13. Its CCSD(T) correlates the valence of a Hartree–Fock state, in which our own script holds the hole as a fixed potential. It has no relativity, and def2-TZVP, which is uncontracted on the hole's atom. That missed 59 of our check's measured shifts by 0.07 eV on average, or 3%, where VASP's r²SCAN missed them by 0.10.", "lines": [{"line": "C 1s", "atom": "C1", "which_is": "C bonded to H and C", "atoms_like_it_with_itself": 2, "bond_lengths_ang": {"H": [1.06], "C": [1.2]}, "binding_energy_eV": {"r²SCAN": 291.36, "HSE06": 291.4, "RPBE": 291.3, "PBEsol": 291.47}, "shifts": [{"from": "free CH4's C bonded to 4 H", "eV": {"r²SCAN": 0.52, "HSE06": 0.56, "RPBE": 0.46, "PBEsol": 0.63}, "initial-state_part_in_r²SCAN_eV": 0.82, "final-state_part_in_r²SCAN_eV": -0.3}], "that_shift_in_PySCF": {"eV": {"r²SCAN": 0.53, "CCSD(T)": 0.47}}, "in_r²SCAN": {"bader_charge_without_and_with_the_hole_e": [null, -1.2]}}], "agreement_of_the_functionals": {"shifts_whose_sign_they_agree_on": 1, "shifts_whose_sign_they_disagree_on": 0, "their_mean_span": "0.17 eV, or 33% of the shifts' mean size"}, "structure": {"about": "In Å. The atoms with lines are numbered.", "atoms": ["C1 0.00 0.00 0.00", "C -1.07 -0.41 -0.33", "H -2.03 -0.78 -0.62", "H 0.95 0.37 0.29"]}, "run_times": ["a molecule's ground state and core hole in PySCF, in r²SCAN (4 atoms): 9 s on 16 vCPUs (Intel Xeon).", "a molecule's ground state and core hole in PySCF, in CCSD(T) (4 atoms): 11 s on 16 vCPUs (Intel Xeon)."]}